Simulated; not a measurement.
{"formula": "Sr5As3H", "space_group": "P6_3/mcm", "property": "surface energy and band edges", "of": {"face": "(1 0 -1 0)", "termination": "As, with Sr at 0.45 Å beneath it as cut"}, "method": {"name": "r²SCAN+rVV10 on a slab, with HSE06 for the band edges that are marked so", "program": "dft", "known_error": "In our tests on ten faces, ionisation energies were on average 0.4 eV off in HSE06 and 0.8 in r²SCAN, and up to 1.1 and 1.7 too low (MgO), and seven faces' affinities 0.3 and 0.4 eV off on average, and up to 0.9 and 1.2; the surface energy is untested."}, "notes": ["The band edges are the crystal's own, and leave out the face's states in the gap.", "The cut breaks 19.0 Sr–As (3.21 to 3.27 Å) bonds per nm², for the two new faces together.", "The slab is bare and stoichiometric. A learned potential (PET-OMat) chose its cut and starting positions, from which r²SCAN+rVV10 relaxed it, with its middle held. A reconstruction may have been missed."], "caution": "The crystal's structure or ground state is in some doubt; see the notes after the results.", "structure": {"cell": {"a": 8.932, "c": 7.053}, "sites": [["Sr", "4d", "1/3", "2/3", 0], ["Sr", "6g", 0.249, 0, 0.25], ["As", "6g", 0.6083, 0, 0.25], ["H", "2b", 0, 0, 0]], "relaxed_in": "r²SCAN+rVV10", "starting_structure": "a measured one from the Crystallography Open Database", "slab": {"atoms": 54, "thickness_A": 23.2, "surface_cell": {"a": 7.05, "b": 8.93, "gamma": 90.0}}}, "values": {"surface_energy_J_per_m2": 0.96, "ionisation_energy_eV": 4.01, "electron_affinity_eV": 2.98, "ionisation_energy_hse06_eV": 4.02, "electron_affinity_hse06_eV": 2.78, "gap_at_face_eV": 0.52, "empty_surface_states_below_conduction_bottom_eV": 0.51, "tensile_surface_stress_averaged_over_directions_N_per_m": 0.0, "outer_atoms_move_out_from_slab_middle_A": {"As": -0.07}}, "ground_state": {"method": "r²SCAN+rVV10", "program": "dft", "energy_above_hull_meV_per_atom": 0, "magnetic_order": "none"}, "notes_on_the_results": {"notes": ["The remaining notes are on the crystal's structure and ground state.", "At its size, the gap in r²SCAN+rVV10 is typically 20 to 40% too narrow, by our tests, and can be under half the real one."]}, "run_times": {"this_property": ["The learned potential PET-OMat, first guess at the structure, which DFT may not use (18 atoms): 9 s on 4 vCPUs (AMD EPYC).", "The learned potential PET-OMat, screening and relaxations of candidate slabs, 3 runs (at most 128 atoms): from 1.7 min (1 face) to 7.5 min (12 faces) on 16 vCPUs (AMD EPYC), summing to 11 min.", "r²SCAN+rVV10 relaxation in a fixed cell, 6 runs (cell with vacuum): from 29 s (36 atoms, 6 k-points, 5 steps) to 2.0 min (108 atoms, 4 k-points, 5 steps) on 16 vCPUs (AMD EPYC), summing to 8.0 min.", "r²SCAN+rVV10 single point, 16 runs: from 15 s (72 atoms, 2 k-points, cell with vacuum) to 3.7 min (54 atoms, 35 k-points, cell with vacuum) on 16 vCPUs (AMD EPYC), summing to 18 min.", "r²SCAN+rVV10 single point, 2 runs (18 atoms): 18 s (30 k-points) and 42 s (80 k-points) on 4 vCPUs.", "r²SCAN+rVV10 single point with band energies, 3 runs (cell with vacuum): from 2.4 min (54 atoms, 16 k-points, bands at 20 k-points) to 5.0 min (108 atoms, 6 k-points, bands at 14 k-points) on 16 vCPUs (AMD EPYC), summing to 12 min.", "r²SCAN+rVV10 single point with band energies, 2 runs (18 atoms, bands at 1 k-point): 8 s (3×3×3 k-mesh) and 12 s (36 k-points) on 4 vCPUs.", "HSE06 single point with band energies (18 atoms, 36 k-points, bands at 1 k-point): 31 s on 16 vCPUs (AMD EPYC).", "HSE06 single point, 3 runs (cell with vacuum): from 82 s (36 atoms, 6 k-points) to 4.7 min (72 atoms, 2 k-points) on 16 vCPUs (AMD EPYC), summing to 8.3 min.", "Together these used 15 vCPU-hours.", "These runs were for 5 cuts of its faces together."]}}